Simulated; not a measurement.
{"formula": "ZnInGaO4", "space_group": "Cmcm", "property": "dielectric response", "method": {"name": "r²SCAN perturbation theory, at 0 K", "program": "dft", "known_error": "In our tests against measurements, in r²SCAN, electronic permittivities of main-group and closed-shell compounds were typically 4% too high (65 crystals), and static ones under 20 were 4% off (85, mostly measured at room temperature)."}, "notes": ["The indices and the reflectance, at normal incidence, hold well below the gap and above the vibrations, and the polarisability is by Clausius and Mossotti's relation. A single permittivity is a mean over directions, and the single index and the reflectance follow from the mean electronic permittivity. The principal indices are listed lowest first, and the birefringence is their spread.", "Tensors have x along a and y in the plane of a and b, and a Born tensor is that of the atom at its site's listed position, with a row for each direction of the field. An element's sites are numbered in the structure's order.", "The listed frequencies are harmonic, at Γ and transverse, with each degenerate set given once. Stability away from Γ wasn't calculated.", "The remaining notes are on the crystal's structure and ground state.", "The gap of an oxide of Zn, Cd, In or tetravalent Sn in r²SCAN is often half the real one."], "caution": "Some of these results are doubtful; see the notes after them.", "values": {"static_permittivity": 13.6, "electronic_permittivity": 4.11, "ionic_permittivity": 9.47, "refractive_index": 2.03, "principal_refractive_indices": [2.001, 2.036, 2.043], "birefringence": 0.042, "reflectance_below_the_gap": 0.115, "electronic_polarisability_Å3_per_formula_unit": 10.1, "static_permittivity_tensor": [[23.3, 0, 0], [0, 8.86, 0], [0, 0, 8.58]], "electronic_permittivity_tensor": [[4.0, 0, 0], [0, 4.17, 0], [0, 0, 4.15]], "born_charges_e": [{"site": "Zn", "mean": 2.16, "tensor": [[1.96, 0, 0], [0, 2.21, 0], [0, 0, 2.29]]}, {"site": "In", "mean": 3.36, "tensor": [[3.28, 0, 0], [0, 3.46, 0.07], [0, -0.07, 3.35]]}, {"site": "Ga", "mean": 2.85, "tensor": [[2.8, 0, 0], [0, 2.93, 0], [0, 0, 2.83]]}, {"site": "O1", "mean": -2.0, "tensor": [[-1.35, 0, 0], [0, -2.32, -0.13], [0, -0.17, -2.32]]}, {"site": "O2", "mean": -2.19, "tensor": [[-2.68, 0.16, 0], [0.15, -1.98, 0], [0, 0, -1.91]]}], "infrared_active_frequencies_cm-1": [114, 128, 147, 160, 208, 237, 243, 257, 279, 360, 375, 410, 508, 541, 561, 627, 664, 722], "permittivity_that_each_adds": [4.12, 0.04, 0.02, 1.32, 0.01, 0.0, 0.0, 0.15, 0.1, 0.52, 0.95, 1.17, 0.46, 0.14, 0.19, 0.01, 0.22, 0.04], "other_optical_frequencies_cm-1": [59, 113, 121, 126, 145, 159, 261, 279, 286, 312, 335, 380, 420, 428, 480, 496, 504, 527, 639, 657, 696], "highest_polar_longitudinal_frequency_cm-1": 746}, "measured": ["Measured on InGaZnO4 (phase not stated): electronic permittivity 3.6."], "structure": {"cell": {"a": 5.797, "b": 8.96, "c": 6.419}, "sites": [["Zn", "4c", 0, 0.3383, 0.25], ["In", "4a", 0, 0, 0], ["Ga", "4c", 0, 0.6536, 0.25], ["O", "8f", 0, 0.2367, 0.5119], ["O", "8g", 0.2389, 0.5086, 0.25]], "relaxed_in": "r²SCAN", "starting_structure": "a calculated one from the Alexandria database"}, "ground_state": {"method": "r²SCAN", "program": "dft", "energy_above_hull_meV_per_atom": 62, "magnetic_order": "none"}, "notes_on_the_results": {"notes": ["The k-mesh may be coarse for the vibrations. It wasn't refined further, since a small error in their forces would change the static permittivity by under 4%.", "Of the 9.47 that the ions add to the mean permittivity, 4.12 comes from the vibration at 114 cm⁻¹ (kinetic energy 48% O and 47% Zn), 1.32 from that at 160 cm⁻¹ (41% O, 26% Zn, 20% Ga and 13% In) and 1.17 from that at 410 cm⁻¹ (79% O and 14% Ga). The polar vibrations' mean frequency, weighted by what each adds and taken over inverse squares, is 154 cm⁻¹.", "The lowest optical vibration's kinetic energy is 45% Zn, 37% Ga and 17% O, and the highest one's 95% O.", "The structure's symmetry forbids piezoelectricity.", "The remaining notes are on the crystal's structure and ground state.", "Another structure of this formula, one from the Materials Project in space group R3m, lies 40 meV per atom below the crystal."]}, "run_times": {"this_property": ["r²SCAN DFPT Γ-point phonons, permittivity and Born charges with their ground state (14 atoms, 96 k-points, further k-points of its own for the field's response): 45 s on 16 vCPUs (AMD EPYC)."]}}